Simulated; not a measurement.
{"formula": "ZrS2", "space_group": "P-3m1", "property": "point defect", "of": {"defect": "Nb on Zr's site"}, "method": {"name": "r²SCAN+rVV10 supercell at one k-point, searched from several starting structures in PBEsol, corrected for its size, and set against HSE06's band edges, with the energies of the states that are stable or nearly so from a larger supercell of 108 atoms", "program": "VASP 6.6.1, with our DFT code for the band edges and the permittivity, and pydefect 0.10.1 for the correction", "known_error": "Twenty donors' levels were 0.15 eV from measured ones on average, but the seven deeper than 0.1 eV were 0.4 off and the worst 1.4; formation energies were 0.5 eV off for Schottky and Frenkel pairs, nearly all in halides, and a like calculation of neutral oxygen vacancies was 0.8 eV off; those tests had no larger supercell."}, "notes": ["Charges from +1 to −1 were calculated, in a supercell of 54 atoms whose images lie 11.0 Å apart. There, at one mean-value k-point, away from Γ, VASP relaxed eight defect structures with PBEsol, and then, with r²SCAN+rVV10, the best at each charge that the defect held. A relaxation stops, often at its first step in the second functional, once it is predicted to gain under 4 meV more in the first or 8 meV in the second, and that gain is counted. One that runs out of steps may have up to 50 meV left. The size correction (after Kumagai and Oba) uses a static permittivity of 6 to 43 by axis.", "Where Nb has a partly filled d or f shell, its levels are less sure, since r²SCAN misplaces such a shell.", "Each charge's spin was chosen in PBEsol, at a k-point that splits degenerate levels, so a higher one may be the true one. Only the nearest neighbours are listed, so longer bonds may be left out.", "The remaining notes are on the crystal's structure and ground state.", "The gap in r²SCAN+rVV10 is typically 20 to 30% too narrow, by our tests."], "structure": {"cell": {"a": 3.674, "c": 5.862}, "sites": [["Zr", "1a", 0, 0, 0], ["S", "2d", "1/3", "2/3", 0.2461]], "relaxed_in": "r²SCAN+rVV10", "starting_structure": "a calculated one from the Materials Project"}, "values": {"host_band_gap_eV": 1.68, "stable_charges": [1, 0, -1], "transition_levels": [{"charges": "+1/0", "above_valence_band_eV": 1.12, "below_conduction_band_eV": 0.56}, {"charges": "0/-1", "above_valence_band_eV": 1.4, "below_conduction_band_eV": 0.28}], "formation_energy_with_fermi_level_at_valence_band_top_eV": {"+1": -0.35, "0": 0.77, "-1": 2.17}, "formation_energy_with_fermi_level_in_mid_gap_eV": 0.49, "growth_for_these_energies": {"favours_the_defect": "most", "chemical_potentials_from_elements_at_0_K_eV": {"Nb": -2.95, "Zr": -4.65}, "in_equilibrium_with": ["solid ZrS₃ from the Materials Project", "solid Nb₂₅S₄₈ from the Materials Project"]}, "unpaired_electrons": {"+1": 0, "0": 1, "-1": 2}, "capture_of_a_carrier": {"charge_before": 0, "captures": "hole", "zero_phonon_line_eV": 1.12, "relaxation_energy_eV": 0.3, "mean_phonon_energy_meV": 35, "huang_rhys_factor": 8.7, "classical_barrier_to_nonradiative_capture_eV": 0.54, "emission_peak_if_radiative_eV": 0.81, "emission_width_at_300_K_eV": 0.32}}, "ground_state": {"method": "r²SCAN+rVV10", "program": "our DFT code", "energy_above_hull_meV_per_atom": 0, "magnetic_order": "none"}, "notes_on_the_results": {"notes": ["Aligned by the mean electrostatic potential, HSE06's valence-band top lies 0.31 eV below r²SCAN+rVV10's, and its conduction-band bottom 0.20 eV above r²SCAN+rVV10's, whose gap is 1.17 eV with the supercell's settings. Unless it is said below, a deep level stays put while those edges move, so its depth changes by that edge's shift.", "With r²SCAN+rVV10, VASP also relaxed the states that are stable or nearly so in a larger supercell, of 108 atoms whose images lie 14.0 Å apart, and corrected them likewise. That changed their energies by −0.06 eV at +1, +0.01 eV at 0, +0.07 eV at 0 with the electron trapped and 0.00 eV at −1. The results include those changes, while the structures, the relaxation that follows a capture and any other state's energy are the first cell's. Counting from the valence-band top, the first cell alone gave (+1/0) at 1.01 eV; (0/−1) unsettled at 1.44 eV. A still larger cell might move (+1/0) by up to as much again, either way.", "At a charge of +1, it has 6 S at 2.49 Å, where Zr had 6 S at 2.57 Å. At a charge of 0, with one unpaired electron and 74% of the atoms' spin on one Nb, it has 6 S at 2.48 to 2.54 Å, where Zr had 6 S at 2.57 Å. At a charge of −1, with two unpaired electrons and 69% of the atoms' spin on one Nb, it has 6 S at 2.53 to 2.57 Å, where Zr had 6 S at 2.57 Å.", "At a charge of 0 the defect can capture a hole from the valence-band top, which frees 1.12 eV. The atoms then move, by 1.3 amu^½ Å in mass-weighted distance, and give 0.30 eV to phonons, so the emission peaks at 0.81 eV. Of that relaxation, 0.18 eV is the correction for the cell's size, mostly for the ions' polarisation beyond it. The motion and its forces are only those within the cell. By the forces that set off that motion, the phonons' mean energy is 35 meV, and so the Huang–Rhys factor is 8.7. That makes the band 0.24 eV wide at half its height in the cold, and 0.32 eV at 300 K. The two states' parabolas cross 0.54 eV up, which is the classical barrier to capture without light. Any error in HSE06's gap passes into these energies. Stiff modes rule the phonons' mean energy, so the Huang–Rhys factor is a lower bound. In our tests in GaN, this method's emission peaks were 0.15 to 0.9 eV too low.", "With the Fermi level less than 0.35 eV above the valence-band top its energy is below zero, so it would form until it had pushed the Fermi level back."]}, "run_times": {"this_property": ["Our DFT code, r²SCAN single point, 2 runs (3 atoms): 5 s (144 k-points) and 6 s (700 k-points) on 4 vCPUs (AMD EPYC).", "Our DFT code, r²SCAN single point with band energies, 3 runs (3 atoms): from 3 s (144 k-points, bands at 41 k-points) to 6 s (144 k-points, bands at 127 k-points) on 4 vCPUs (AMD EPYC), summing to 13 s.", "Our DFT code, HSE06 single point with band energies (3 atoms, 288 k-points, bands at 3 k-points): 21 s on 16 vCPUs (AMD EPYC).", "Our DFT code, r²SCAN DFPT Γ-point phonons, permittivity and Born charges with their ground state (3 atoms, 288 k-points, 288-point k-mesh for the density and further k-points of its own for the field's response): 17 s on 4 vCPUs (AMD EPYC).", "pydefect, finite-size charge corrections, 18 runs: 2 to 6 s each on 4 vCPUs, summing to 45 s.", "Its runs, timed or not, include those on the perfect crystal, and any on an element, but not those behind its hull of competing phases."]}}